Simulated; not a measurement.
{"formula": "MgIn2S4", "space_group": "Fd-3m", "property": "point defect", "of": {"defect": "interstitial In"}, "method": {"name": "r²SCAN supercell at one k-point, searched from several starting structures in PBEsol, corrected for its size, and set against HSE06's band edges", "program": "VASP 6.6.1, with our DFT code for the band edges and the permittivity, and pydefect 0.10.1 for the correction"}, "notes": ["Charges from +3 to +1 were calculated, in a supercell of 56 atoms whose images lie 10.8 Å apart. There, at one mean-value k-point, away from Γ, VASP relaxed nine defect structures with PBEsol, and then, with r²SCAN, the best at each charge that the defect held. A relaxation stops, often at its first step in the second functional, once it is predicted to gain under 4 meV more in the first or 8 meV in the second, and that gain is counted. One that runs out of steps may have up to 50 meV left. The size correction (after Kumagai and Oba) uses a static permittivity of 11.4.", "The remaining notes are on the crystal's structure and ground state.", "The gap in r²SCAN is typically 20 to 30% too narrow, by our tests."], "caution": "Some of these results are doubtful; see the notes after them.", "structure": {"origin_choice": 2, "cell": {"a": 10.8}, "sites": [["Mg", "8a", 0.125, 0.125, 0.125], ["In", "16d", 0.5, 0.5, 0.5], ["S", "32e", 0.257, 0.257, 0.257]], "relaxed_in": "r²SCAN", "starting_structure": "a calculated one from the Materials Project"}, "values": {"host_band_gap_eV": 2.75, "stable_charges": [3, 2, 1, 0], "further_charges_may_be_stable": true, "transition_levels": [{"charges": "+3/+2", "above_valence_band_eV": 1.43, "below_conduction_band_eV": 1.32}, {"charges": "+2/+1", "above_valence_band_eV": 1.57, "below_conduction_band_eV": 1.18}, {"charges": "+1/0", "above_valence_band_eV": 2.7, "below_conduction_band_eV": 0.05, "kind": "shallow donor"}], "formation_energy_with_fermi_level_at_valence_band_top_eV": {"+3": -2.98, "+2": -1.56, "+1": 0.01, "0": 2.72}, "formation_energy_with_fermi_level_in_mid_gap_eV": 1.14, "growth_for_these_energies": {"favours_the_defect": "most", "chemical_potentials_from_elements_at_0_K_eV": {"In": -0.24}, "in_equilibrium_with": ["solid MgS from the Materials Project", "solid InS from the Materials Project"]}, "opposite_growth": {"chemical_potentials_from_elements_at_0_K_eV": {"In": -1.98}, "in_equilibrium_with": ["elemental S", "solid MgS from the Materials Project"], "adds_to_formation_energy_eV": 1.74}, "unpaired_electrons": {"+3": 0, "+2": 1, "+1": 0}, "capture_of_a_carrier": {"charge_before": 2, "captures": "hole", "zero_phonon_line_eV": 1.43, "relaxation_energy_eV": 0.4, "mean_phonon_energy_meV": 35, "huang_rhys_factor": 11.7, "classical_barrier_to_nonradiative_capture_eV": 0.65, "emission_peak_if_radiative_eV": 1.02, "emission_width_at_300_K_eV": 0.36}}, "ground_state": {"method": "r²SCAN", "program": "our DFT code", "energy_above_hull_meV_per_atom": 0, "magnetic_order": "none"}, "notes_on_the_results": {"notes": ["Aligned by the mean electrostatic potential, HSE06's valence-band top lies 0.38 eV below r²SCAN's, and its conduction-band bottom 0.17 eV above r²SCAN's, whose gap is 2.20 eV with the supercell's settings. Unless it is said below, a deep level stays put while those edges move, so its depth changes by that edge's shift.", "The level (+1/0) is shallow: no supercell had that charge, and a hydrogen-like model with a calculated band mass of 0.44 free-electron masses binds it by roughly 0.046 eV.", "At a charge of +3, it has 6 S at 2.49 to 2.89 Å and 1 Mg at 3.03 Å, and one Mg atom has moved 2.0 Å away from it. At a charge of +2, with one unpaired electron and 34% of the atoms' spin on one In, it has 6 S at 2.52 to 3.02 Å and 1 Mg at 3.00 Å, and one Mg atom has moved 2.0 Å away from it. At a charge of +1, it has 6 S at 2.58 to 3.11 Å and 1 Mg at 2.91 Å, and one Mg atom has moved 2.0 Å away from it.", "From its element at 0 K, whatever else that would form, it costs 0.24 eV less.", "At a charge of +2 the defect can capture a hole from the valence-band top, which frees 1.43 eV. The atoms then move, by 1.5 amu^½ Å in mass-weighted distance, and give 0.40 eV to phonons, so the emission peaks at 1.02 eV. Of that relaxation, 0.20 eV is the correction for the cell's size, mostly for the ions' polarisation beyond it. The motion and its forces are only those within the cell. By the forces that set off that motion, the phonons' mean energy is 35 meV, and so the Huang–Rhys factor is 12. That makes the band 0.28 eV wide at half its height in the cold, and 0.36 eV at 300 K. The two states' parabolas cross 0.65 eV up, which is the classical barrier to capture without light. Any error in HSE06's gap passes into these energies. Stiff modes rule the phonons' mean energy, so the Huang–Rhys factor is a lower bound. In our tests in GaN, this method's emission peaks were 0.15 to 0.9 eV too low.", "No run was made at a charge of 0, so a deeper state there isn't ruled out. No run was made at a negative charge, since the search stops where PBEsol shows no level of the defect's own for more electrons, so such a state isn't ruled out.", "With the Fermi level less than 0.99 eV above the valence-band top its energy is below zero, so it would form until it had pushed the Fermi level back.", "The size correction reaches 1.8 eV, so the energy at a charge of +3 is less sure. The charge +2 is stable by only 0.07 eV, which is within this method's error, so it may not be stable at all. Each charge's spin was chosen at a k-point that splits degenerate levels, and in PBEsol unless another came close there, so a higher one may be the true one. Only its likeliest places were calculated, so a lower one may have been missed. At a charge of +3, +2 and +1 it has pushed one Mg so far that it may have taken that atom's site, and left that atom as the interstitial. The two may then cost less apart. Only the nearest neighbours are listed, so longer bonds may be left out. HSE06 often makes so wide a gap too narrow, by a few tenths of an eV or, in the widest, by over 2 eV, so levels may lie further from one edge or both than is given, and one just inside the true gap may be missed. The edges' error also passes into the formation energies of charged states, and of those with a shallow or localised carrier.", "The remaining notes are on the crystal's structure and ground state.", "Only estimates put some other structures of this formula higher, so one may still be lower. They rest partly on a stored DFT result in our DFT code's r²SCAN+rVV10, shifted by a fit to the scale of our DFT code's r²SCAN, and partly on a structure that a learned potential relaxed, and DFT didn't."], "on_the_method": {"known_error": "This sort of defect wasn't checked systematically, but donors' levels deeper than 0.1 eV were 0.4 eV from measured ones on average, and anion vacancies' 0.6 eV; formation energies were 0.5 eV off for Schottky and Frenkel pairs, nearly all in halides, and a like calculation of neutral oxygen vacancies was 0.8 eV off."}}, "run_times": {"this_property": ["Our DFT code, r²SCAN single point (14 atoms, 3×3×3 k-mesh): 3 s on 4 vCPUs (Intel Xeon 6975P-C).", "Our DFT code, HSE06 single point with band energies (14 atoms, 3×3×3 k-mesh, bands at 1 k-point): 76 s on 16 vCPUs (AMD EPYC).", "Our DFT code, r²SCAN single point with band energies (14 atoms, 4×4×4 k-mesh, bands at 4 k-points): 6 s on 4 vCPUs (AMD EPYC).", "Our DFT code, r²SCAN DFPT Γ-point phonons, permittivity and Born charges with their ground state (14 atoms, 4×4×4 k-mesh, further k-points of its own for the field's response): 32 s on 16 vCPUs (AMD EPYC).", "pydefect, finite-size charge corrections, 17 runs: 1 to 3 s each on 4 vCPUs, summing to 38 s.", "Its runs, timed or not, include those on the perfect crystal, and any on an element, but not those behind its hull of competing phases."]}}